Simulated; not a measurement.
{"material": "amorphous Si oxynitride with 67% N", "nominal_atomic_percent": {"N": 40.18, "O": 19.79, "Si": 40.03}, "how_its_cells_were_made": "The learned potential PET-MAD-S 1.6 cooled 6 melts of about 100 atoms (starting temperature 3700 to 4400 K) at 82 to 96 K/ps, with its pressure corrected to DFT's, to 45% of their starting temperature, and then to 300 K in a few ps. VASP, in r²SCAN+rVV10 without spin, then relaxed each glass's atoms and volume at 0 K. Springs kept the hot anions from pairing. So fast a quench leaves more disorder than a real glass has, and the composition may really crystallise or unmix.", "cell": "Number 1 of 6. One cell's values scatter about the glass's.", "atoms_in_the_cell": {"N": 40, "O": 20, "Si": 40}, "structure": {"method": "A learned potential's quench, last relaxed in r²SCAN+rVV10 by our DFT code.", "cubic_cell_side_angstrom": 10.462, "positions_angstrom": {"N": [[4.99, 4.65, 1.48], [1.84, 6.25, 5.29], [6.71, 0.54, 5.64], [6.96, 9.9, 8.22], [0.01, 8.43, 5.25], [8.09, 8.56, 9.85], [9.33, 5.94, 0.52], [7.01, 7.99, 4.2], [9.66, 3.67, 9.27], [6.39, 0.59, 0.25], [4.58, 6.62, 3.77], [0.45, 7.64, 7.76], [8.81, 3.38, 4.54], [5.44, 4.61, 7.65], [2.05, 2.93, 9.31], [9.62, 5.85, 5.97], [8.05, 5.44, 3.38], [2.65, 1.9, 6.89], [1.28, 5.54, 10.11], [1.3, 5.1, 7.71], [2.49, 8.56, 3.9], [6.21, 0.15, 3.21], [7.25, 2.32, 7.99], [8.68, 0.59, 1.69], [6.88, 5.06, 5.79], [5.06, 2.57, 5.27], [3.34, 0.96, 9.94], [0.4, 9.74, 2.87], [0.6, 1.41, 0.51], [8.7, 8.14, 2.05], [0.35, 0.93, 5.36], [7.07, 4.41, 9.98], [2.47, 7.88, 9.13], [2.47, 8.98, 6.37], [8.84, 3.32, 1.44], [9.01, 0.8, 9.36], [6.88, 6.71, 1.26], [1.01, 10.44, 8.31], [6.83, 2.47, 2.93], [2.88, 5.14, 2.97]], "O": [[0.14, 2.16, 3.08], [8.69, 10.1, 4.25], [4.94, 0.74, 8.1], [4.76, 2.88, 9.19], [8.36, 8.18, 6.88], [4.68, 9.09, 10.03], [0.74, 4.45, 2.03], [5.35, 7.11, 6.36], [3.81, 6.99, 0.99], [2.5, 2.89, 4.1], [4.9, 9.09, 5.03], [10.19, 2.16, 7.41], [1.01, 7.19, 1.93], [2.56, 9.19, 1.17], [6.89, 6.81, 8.36], [10.36, 9.37, 0.31], [0.69, 3.68, 5.43], [2.7, 2.68, 1.6], [3.94, 4.76, 5.6], [3.42, 0.63, 4.62]], "Si": [[0.92, 4.14, 9.08], [1.69, 8.89, 7.91], [3.38, 8.26, 0.09], [6.97, 0.99, 1.91], [5.47, 7.58, 4.8], [6.21, 5.29, 0.69], [1.65, 8.65, 2.41], [0.09, 0.22, 9.81], [6.47, 0.8, 7.32], [8.34, 7.36, 0.57], [2.12, 3.7, 2.69], [9.84, 1.91, 1.63], [7.53, 8.32, 8.26], [0.53, 5.83, 1.15], [7.62, 7.05, 2.87], [4.87, 0.24, 9.81], [3.37, 9.55, 5.0], [8.41, 5.01, 5.04], [6.24, 6.0, 7.12], [4.16, 5.91, 2.17], [3.28, 5.71, 4.49], [5.39, 4.11, 5.96], [6.15, 1.57, 4.31], [8.75, 4.36, 0.06], [6.17, 3.53, 8.74], [3.33, 2.12, 5.26], [10.29, 2.51, 4.67], [1.0, 1.19, 7.0], [10.28, 9.96, 4.49], [1.63, 7.91, 5.23], [7.66, 10.29, 9.76], [3.41, 2.11, 8.56], [1.41, 6.54, 8.72], [8.06, 3.69, 2.96], [8.96, 2.27, 8.47], [9.76, 7.51, 6.49], [9.57, 9.57, 1.79], [2.19, 1.96, 0.26], [7.12, 9.75, 4.41], [0.76, 5.15, 6.1]]}}, "density": {"method": "The volume that VASP's r²SCAN+rVV10 gave after the learned potential's quench.", "known_error": "It was 4% from the measured density (root mean square) in 45 oxide glasses and dense films.", "g_per_cm3": 2.91}, "thermal_conductivity": {"method": "Calculated by the harmonic theory of Allen and Feldman, in r²SCAN+rVV10 without spin, by our plane-wave PAW DFT code. That relaxed the cell's atoms again at its volume, to 0.003 eV/Å, and found its force constants by perturbation theory, at 500 eV and Γ. They were interpolated to 4×4×4 wavevectors, with the long-ranged forces of the Born charges. A mode's diffusivity sums its couplings to the others by the heat flux, and we gave that sum's delta function a Gaussian's standard deviation of 1.8 meV, which is four spacings of the lower half of the modes. The modes have Bose–Einstein statistics, and the structure is frozen at every temperature. Anharmonicity, the long free paths of sound waves, any electrons' heat and a film's interfaces are left out.", "known_error": "It usually reads low, and it failed its check on films. For about 55 bulk oxide glasses at room temperature, it gave a median 0.8 of the measured value, and 0.65 to 1.1 for eight in ten. About a quarter of those were measured as diffusivities, which we multiplied by our own heat capacities. For 19 oxide and nitride films the median was 0.8 too, but that range was 0.5 to 1.6, and it predicted the changes between one laboratory's films no better than assuming none. In–Zn and In–Ga–Zn oxides read 0.45 to 0.75, and no oxide of Hf or Zr could be checked. Other temperatures are nearly unchecked, and the cold values can be much lower still, as Si₃N₄'s was at 100 K.", "cautions": ["Some of these results are doubtful; see the notes after them."], "at_300_k_w_per_m_k": 1.33, "along_x_y_and_z_at_300_k_w_per_m_k": [1.17, 1.45, 1.39], "by_temperature_w_per_m_k": {"100 K": 0.479, "150 K": 0.783, "200 K": 1.02, "250 K": 1.2, "300 K": 1.33, "400 K": 1.52, "500 K": 1.63, "600 K": 1.7}, "notes_on_the_results": {"cautions": ["In this cell, halving or doubling the Gaussian changes the value at 100 K by 13%."]}}, "dielectric_response": {"method": "Perturbation theory in r²SCAN+rVV10 by our DFT code, on a shifted 2×2×2 mesh, with the ions' part from the harmonic modes at Γ. One soft mode can dominate that part in a cell.", "known_error": "These weren't themselves checked against measurements. In 356 oxide cells both constants were a median 2% above those of a method in VASP, whose static constant erred by about 25% against measured oxides. That one was 1.6 to 1.8 times too high for five of nine films with much La or Zr, and only 0.4 to 0.6 of the four highest measured constants, those of Nb₂O₅, SrTa₂O₆, LaLuO₃ and a bismuth borate.", "electronic_dielectric_constant": 3.51, "static_dielectric_constant": 7.11, "mean_born_charges_e": {"N": -2.29, "O": -2.0, "Si": 3.29}}, "run_times": ["r²SCAN+rVV10 relaxation, perturbation theory with a field and Allen–Feldman sums in our DFT code (100 atoms): 342 s on 16 vCPUs (AMD EPYC)."]}